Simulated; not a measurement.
{"material": "Al0.67Sc0.33N with Ti on 18.8% of the cation sites and compensating vacancies on 6.25% of the cation sites, stress-free", "series": ["Wurtzites with 9 Ti on cation sites and 3 cation vacancies, in a cell of 48 formula units, stress-free: the host changes", "Al0.67Sc0.33N with 9 X on cation sites and 3 cation vacancies, in a cell of 48 formula units, stress-free: the element X changes", "Al0.67Sc0.33N with 3n Ti on cation sites and n cation vacancies, in a cell of 48 formula units, stress-free: the number n changes"], "method": "Plane-wave PAW DFT in our DFT code, with static nuclei, in a neutral periodic cell of 48 formula units, Al20Sc16Ti9N48. Structures were searched with the learned potential PET-MAD, which also proposed the steps, and relaxed on r²SCAN+rVV10's forces at the k-point (¼, ¼, ¼). Values in r²SCAN, PBEsol and LDA are each relaxed again in that functional, on its own lattice, and HSE06's are single points on the r²SCAN+rVV10 structures. Energies, gaps and charges are taken on four k-points that include Γ, after a search for lower electronic states, which also tries spin in the main method, and in the others if the gap is narrow. A gap is between the last filled and the first empty level there, a defect's included. The smooth cutoff is centred at 570 eV, or 510 eV in HSE06. The cell's size and c/a are free, and it keeps its hexagonal or cubic shape. The cations are in one fixed quasi-random arrangement. Coordinations are Hoppe's effective ones, with their weighted bond lengths. PET-MAD tried each compensating vacancy or guest anion on each site in turn, separately in each stress-free phase. The layered structure is the wurtzite's own cell, relaxed with each column's mean buckling held at zero, so it needn't be a minimum. Rock salt and zinc blende have a quasi-random arrangement of their own. Two cells' levels are lined up by the mean electrostatic potential at their N atoms. There is no vibrational, surface or interface energy.", "known_errors": ["The checks against measurements give mean differences, for r²SCAN+rVV10 unless another method is named. Our marks were set beforehand. A value's is in brackets, and changes between compositions or stresses have to be within 50% of their size, with 80% going the right way.", "The lattice constant a, against AlScN and GaScN films: 0.8% off on 13 values (mark 1%); the changes are 31% off; 9 of 9 go the right way. This met our marks.", "The ratio c/a, against AlScN, AlBN, GaScN and ZnMgO films: 0.9% off on 20 values (mark 1.5%); the changes are 33% off; 12 of 12 go the right way. This met our marks.", "The HSE06 gap, against AlScN, AlBN, AlYN and ZnMgO films: 12% off on 13 values (mark 10%); the changes are 39% off; 7 of 8 go the right way. This missed our marks.", "The dopant's share past which rock salt is lower than wurtzite, against where it first appears in films: 33% off on 4 values (mark 25%). This missed our marks. It's 49% against 35 to 40% in AlScN, 37% against 58% in ZnMgO, and 19% against 30% in AlCrN.", "Other dopants weren't checked, nor the effects of vacancies or strain.", "VASP's r²SCAN+rVV10 differs by 1% on 7 energies (of 339 meV per formula unit on average).", "In undoped crystals, on 33 energies (of 350 meV per formula unit on average), the differences from the RPA are 3% for r²SCAN+rVV10, 5% for r²SCAN, 9% for PBEsol, 6% for LDA and 4% for HSE06.", "A doped cell's stress-free phases are searched twice, the second time harder. So a lower form may remain.", "Another quasi-random arrangement of the dopants changed 36 energies between phases by 5% on average, and 27 meV per formula unit at most."], "doubts": ["Some of these results are doubtful; see the notes after them."], "energy_over_the_wurtzite_phase_meV_per_formula_unit": {"layered hexagonal (held flat)": {"r²SCAN+rVV10": 9.0, "r²SCAN": 11.9, "HSE06": 8.8, "methods_agree_on_the_sign": "yes among these, but the wurtzite phase isn't kept in PBEsol and LDA"}, "rock salt": {"r²SCAN+rVV10": -52.0, "r²SCAN": -13.2, "HSE06": -25.7, "methods_agree_on_the_sign": "yes among these, but the wurtzite phase isn't kept in PBEsol and LDA"}, "zinc blende": {"r²SCAN+rVV10": 166.0, "r²SCAN": 157.2, "HSE06": 168.4, "methods_agree_on_the_sign": "yes among these, but the wurtzite phase isn't kept in PBEsol and LDA"}}, "lowest_of_these": {"r²SCAN+rVV10": "rock salt", "r²SCAN": "rock salt", "HSE06": "rock salt"}, "changes": {"from": "AlN with Sc on 33.3% of the cation sites, stress-free", "the layered hexagonal (held flat) phase's energy over the wurtzite phase's, in meV per formula unit": {"r²SCAN+rVV10": -66.6, "r²SCAN": -74.4, "HSE06": -65.3, "methods_agree_on_the_sign": "yes among these, but the wurtzite phase isn't kept in PBEsol and LDA"}, "the rock salt phase's energy over the wurtzite phase's, in meV per formula unit": {"r²SCAN+rVV10": -153.9, "r²SCAN": -160.6, "HSE06": -134.7, "methods_agree_on_the_sign": "yes among these, but the wurtzite phase isn't kept in PBEsol and LDA"}, "the zinc blende phase's energy over the wurtzite phase's, in meV per formula unit": {"r²SCAN+rVV10": 62.4, "r²SCAN": 55.1, "HSE06": 61.5, "methods_agree_on_the_sign": "yes among these, but the wurtzite phase isn't kept in PBEsol and LDA"}, "the wurtzite phase's gap, in eV": {"r²SCAN+rVV10": -2.22, "r²SCAN": -2.16, "HSE06": -2.31, "methods_agree_on_the_sign": "yes among these, but the wurtzite phase isn't kept in PBEsol and LDA"}, "the wurtzite phase's last filled and first empty levels, in eV": {"HSE06": [1.31, -1.0]}}, "phases": {"wurtzite": {"search": "PET-MAD relaxed 275 starts, of which 18 kept this phase, and r²SCAN+rVV10 refined 2.", "r²SCAN+rVV10": {"a_A": 3.431, "c_A": 4.464, "c_over_a": 1.301, "mean_u": 0.4656, "least_and_most_buckling_of_a_column_A": [-0.05, 0.32], "volume_per_cation_site_A3": 22.75, "by_element": {"Al": {"coordination": 4.0, "bond_A": 1.926, "bader_charge_e": 2.5}, "Sc": {"coordination": 4.6, "bond_A": 2.118, "bader_charge_e": 1.89}, "Ti": {"coordination": 4.4, "bond_A": 1.969, "bader_charge_e": 2.05}, "N": {"coordination": 3.9, "bond_A": 1.989, "bader_charge_e": -2.06}}}, "r²SCAN": {"a_A": 3.42, "c_A": 4.537}, "gap_eV": {"r²SCAN+rVV10": 1.48, "r²SCAN": 1.59, "HSE06": 2.27}, "lowest_sites_found": [{"what": "cation vacancy", "bonded_sites": ["N", "N", "N", "N"], "nearest_dopant_A": 3.0, "nearest_vacancy_A": 4.5}, {"what": "cation vacancy", "bonded_sites": ["N", "N", "N", "N"], "nearest_dopant_A": 3.0, "nearest_vacancy_A": 3.4}, {"what": "cation vacancy", "bonded_sites": ["N", "N", "N", "N"], "nearest_dopant_A": 3.0, "nearest_vacancy_A": 3.4}]}, "layered hexagonal (held flat)": {"r²SCAN+rVV10": {"a_A": 3.47, "c_A": 4.313, "c_over_a": 1.243, "mean_u": 0.5, "least_and_most_buckling_of_a_column_A": [0.0, 0.0], "volume_per_cation_site_A3": 22.49, "by_element": {"Al": {"coordination": 4.4, "bond_A": 1.973, "bader_charge_e": 2.51}, "Sc": {"coordination": 4.7, "bond_A": 2.112, "bader_charge_e": 1.88}, "Ti": {"coordination": 4.6, "bond_A": 1.981, "bader_charge_e": 2.05}, "N": {"coordination": 4.2, "bond_A": 2.016, "bader_charge_e": -2.06}}}, "r²SCAN": {"a_A": 3.476, "c_A": 4.32}, "PBEsol": {"a_A": 3.471, "c_A": 4.294}, "LDA": {"a_A": 3.444, "c_A": 4.256}, "gap_eV": {"r²SCAN+rVV10": 1.25, "r²SCAN": 1.27, "PBEsol": 0.92, "LDA": 0.87, "HSE06": 2.06}, "last_filled_and_first_empty_levels'_shifts_from_the_wurtzite_phase_eV": {"HSE06": [0.16, -0.05]}}, "rock salt": {"search": "PET-MAD relaxed 211 starts, of which 211 kept this phase, and r²SCAN+rVV10 refined 8.", "r²SCAN+rVV10": {"a_A": 4.256, "volume_per_cation_site_A3": 19.27, "by_element": {"Sc": {"coordination": 5.8, "bond_A": 2.172, "bader_charge_e": 1.89}, "Al": {"coordination": 5.7, "bond_A": 2.059, "bader_charge_e": 2.52}, "Ti": {"coordination": 5.4, "bond_A": 2.057, "bader_charge_e": 2.06}, "N": {"coordination": 5.3, "bond_A": 2.096, "bader_charge_e": -2.07}}}, "r²SCAN": {"a_A": 4.263}, "PBEsol": {"a_A": 4.247}, "LDA": {"a_A": 4.212}, "gap_eV": {"r²SCAN+rVV10": 0.49, "r²SCAN": 0.53, "PBEsol": 0.14, "LDA": 0.08, "HSE06": 1.14}, "last_filled_and_first_empty_levels'_shifts_from_the_wurtzite_phase_eV": {"HSE06": [-0.03, -1.15]}, "lowest_sites_found": [{"what": "cation vacancy", "bonded_sites": ["N", "N", "N", "N", "N", "N"], "nearest_dopant_A": 3.0, "nearest_vacancy_A": 3.0}, {"what": "cation vacancy", "bonded_sites": ["N", "N", "N", "N", "N", "N"], "nearest_dopant_A": 3.0, "nearest_vacancy_A": 5.2}, {"what": "cation vacancy", "bonded_sites": ["N", "N", "N", "N", "N", "N"], "nearest_dopant_A": 3.0, "nearest_vacancy_A": 3.0}]}, "zinc blende": {"search": "PET-MAD relaxed 219 starts, of which 219 kept this phase, and r²SCAN+rVV10 refined 3.", "r²SCAN+rVV10": {"a_A": 4.57, "volume_per_cation_site_A3": 23.86, "by_element": {"Sc": {"coordination": 3.8, "bond_A": 2.088, "bader_charge_e": 1.89}, "Al": {"coordination": 3.9, "bond_A": 1.905, "bader_charge_e": 2.48}, "Ti": {"coordination": 3.9, "bond_A": 1.911, "bader_charge_e": 1.99}, "N": {"coordination": 3.5, "bond_A": 1.949, "bader_charge_e": -2.04}}}, "r²SCAN": {"a_A": 4.578}, "PBEsol": {"a_A": 4.566}, "LDA": {"a_A": 4.528}, "gap_eV": {"r²SCAN+rVV10": 1.13, "r²SCAN": 1.16, "PBEsol": 0.85, "LDA": 0.83, "HSE06": 1.77}, "last_filled_and_first_empty_levels'_shifts_from_the_wurtzite_phase_eV": {"HSE06": [0.17, -0.33]}, "lowest_sites_found": [{"what": "cation vacancy", "bonded_sites": ["N", "N", "N", "N"], "nearest_dopant_A": 3.2, "nearest_vacancy_A": 3.2}, {"what": "cation vacancy", "bonded_sites": ["N", "N", "N", "N"], "nearest_dopant_A": 3.2, "nearest_vacancy_A": 3.2}, {"what": "cation vacancy", "bonded_sites": ["N", "N", "N", "N"], "nearest_dopant_A": 3.2, "nearest_vacancy_A": 3.2}]}}, "r²SCAN+rVV10_structure_of_the_wurtzite_phase": {"cell_A": [[10.293, 0.0, 0.0], [0.0, 11.885, 0.0], [0.0, 0.0, 8.928]], "fractional_positions": {"Al": "0.9987 0.0093 0.0115; 0.1666 0.2442 0.0134; 0.9950 0.1596 0.2545; 0.0010 0.0056 0.5114; 0.9976 0.1664 0.7661; 0.1574 0.9233 0.2509; 0.9957 0.4979 0.5044; 0.1645 0.9273 0.7639; 0.3409 0.1691 0.2716; 0.5067 0.4052 0.2825; 0.3393 0.4962 0.0037; 0.5012 0.7485 0.0075; 0.5038 0.9190 0.2576; 0.5032 0.7557 0.5044; 0.5000 0.9134 0.7587; 0.8337 0.2445 0.0153; 0.6617 0.1649 0.2815; 0.8420 0.2416 0.5033; 0.8381 0.9232 0.2609; 0.8415 0.9250 0.7548", "Sc": "0.1637 0.4119 0.2382; 0.9919 0.4986 0.9835; 0.1589 0.7551 0.9800; 0.1538 0.7541 0.5108; 0.3335 0.0049 0.9991; 0.5053 0.2544 0.9930; 0.3286 0.9937 0.4931; 0.3389 0.1708 0.7291; 0.5155 0.4134 0.7031; 0.3342 0.6717 0.2414; 0.3321 0.5006 0.4849; 0.3356 0.6685 0.7443; 0.6711 0.9998 0.0010; 0.8214 0.4112 0.2610; 0.8330 0.7562 0.9832; 0.6652 0.6612 0.2577", "Ti": "0.1543 0.2460 0.4934; 0.1645 0.4108 0.7445; 0.9958 0.6711 0.2390; 0.6735 0.9941 0.5025; 0.6729 0.1643 0.7392; 0.8348 0.4120 0.7220; 0.6588 0.4964 0.9869; 0.8378 0.7525 0.5083; 0.6695 0.6704 0.7328", "N": "0.9947 0.0027 0.2250; 0.1639 0.2340 0.2333; 0.9950 0.1598 0.4703; 0.1510 0.4114 0.4850; 0.0017 0.0081 0.7258; 0.1495 0.2479 0.7174; 0.0002 0.1711 0.9812; 0.1748 0.4069 0.9813; 0.9934 0.5042 0.2328; 0.1553 0.7605 0.2375; 0.9846 0.6549 0.4730; 0.1482 0.9248 0.4686; 0.9996 0.4842 0.7359; 0.1776 0.7723 0.7430; 0.9936 0.6667 0.0168; 0.1535 0.9324 0.9848; 0.3381 0.0021 0.2415; 0.5051 0.2434 0.2336; 0.3109 0.1665 0.4848; 0.4976 0.4230 0.4840; 0.3367 0.9925 0.7366; 0.5202 0.2411 0.7464; 0.3236 0.1760 0.9715; 0.4974 0.4271 0.9612; 0.3434 0.4907 0.2290; 0.5041 0.7630 0.2283; 0.3413 0.6809 0.4871; 0.5098 0.9124 0.4772; 0.3217 0.4916 0.7281; 0.5100 0.7567 0.7264; 0.3420 0.6608 0.9898; 0.5020 0.9048 0.9753; 0.6689 0.0002 0.2447; 0.8286 0.2325 0.2336; 0.6916 0.1502 0.4930; 0.8525 0.3997 0.4976; 0.6668 0.9928 0.7294; 0.8411 0.2433 0.7229; 0.6843 0.1663 0.9631; 0.8221 0.4013 0.9816; 0.6512 0.4908 0.2105; 0.8365 0.7642 0.2422; 0.6718 0.6880 0.4963; 0.8442 0.9223 0.4834; 0.6868 0.5087 0.7511; 0.8193 0.7665 0.7307; 0.6573 0.6657 0.9796; 0.8488 0.9291 0.9700"}}, "notes_on_the_results": {"doubts": ["In PBEsol, the wurtzite phase flattened into the non-polar layered structure. It ended with a mean buckling of 0.04 Å, 23 columns flat, and its atoms 0.13 Å rms sideways from their sites.", "In LDA, the wurtzite phase flattened into the non-polar layered structure. It ended with a mean buckling of 0.03 Å, 23 columns flat, and its atoms 0.13 Å rms sideways from their sites."]}, "run_times": ["one phase's search with PET-MAD, and its r²SCAN+rVV10 relaxations in our DFT code, 6 runs (93 atoms): 337 to 2,619 s each on 8 vCPUs (AMD EPYC).", "one route's r²SCAN+rVV10 relaxations and elastic bands in our DFT code, with starts and steps from PET-MAD (93 atoms): 311 s on 8 vCPUs (AMD EPYC).", "r²SCAN+rVV10 single points in our DFT code, with a search for lower electronic states and Bader charges (93 atoms): 909 s on 16 vCPUs (Intel Xeon).", "the phases, bands and saddle relaxed again in r²SCAN, in our DFT code, with steps from PET-MAD (93 atoms): 251 s on 8 vCPUs (AMD EPYC).", "r²SCAN single points in our DFT code, with a search for lower electronic states (93 atoms): 309 s on 16 vCPUs (AMD EPYC).", "the phases, bands and saddle relaxed again in PBEsol, in our DFT code, with steps from PET-MAD (93 atoms): 226 s on 8 vCPUs (AMD EPYC).", "PBEsol single points in our DFT code, with a search for lower electronic states (93 atoms): 74 s on 16 vCPUs (AMD EPYC).", "the phases, bands and saddle relaxed again in LDA, in our DFT code, with steps from PET-MAD (93 atoms): 195 s on 8 vCPUs (AMD EPYC).", "LDA single points in our DFT code, with a search for lower electronic states (93 atoms): 74 s on 16 vCPUs (AMD EPYC).", "HSE06 single points in our DFT code, with a search for lower electronic states (93 atoms): 78 s on one H200."]}